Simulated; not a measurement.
{"material": "amorphous Al₂Ti₂O₇ on monolayer WS₂", "family": "amorphous insulators on monolayer channels", "design": {"channel": "WS2", "host": "Ti", "guest": "Al", "share": 0.5, "nitrogen": 0}, "what": "one periodic stack of amorphous Al₂Ti₂O₇ and monolayer WS₂, with two interfaces", "formula": "Al22Ti22W12H8O81S24", "method": "A stack is periodic, with one perfect trigonal prismatic sheet of 12 formula units between the two faces of a film of the insulator. The film was melted and quenched alone by the learned potential PET-MAD, with every mass set to 25 u, and four hydrogens on each face, which extra anions balance (two H₂O in an oxide). Restraints kept it within 21 Å, the anions apart, and each hydrogen on an anion near its face. That potential, with D3's dispersion, laid the sheet on the film and set the stack's height. Then r²SCAN+rVV10 relaxed its atoms for up to about eight steps at Γ, and r²SCAN at one other k-point lined up the sheet and the film's middle by the potentials at their atoms. The insulator's edges are medians over 6 cells of the glass alone, which PET-MAD quenched and r²SCAN relaxed. They are from PBE0 with 1/ε∞ of exact exchange, in one snapshot of PET-MAD's zero-point and 300 K vibrations. The sheet is cut from the 2H crystal, as r²SCAN+rVV10 relaxes that. Its edges are the free sheet's in HSE06, each moved as spin–orbit coupling moves r²SCAN's. The code is our DFT code, but for the crystal, the spin–orbit shifts and the glass's ε∞, which are VASP's.", "check_against_measurements": {"summary": "This method failed its check, against 20 barriers for holes by photoemission on MoS₂ and WS₂ of one or more layers. A change of insulator was 1.31 eV off (root mean square), where 0.5 was allowed and predicting no change gives 1.28. The values were 1.0 eV off, and the worst, one each of TiO₂ and ZnO, 2.5 eV. Three changes of channel on silica were 0.95 eV off, against 0.57. Six conduction edges by internal photoemission were from 0.4 eV too low to 1.4 eV too high. These figures are from before hydrogen was tethered to the anions in the melt. The channel's gap, which the barrier for electrons subtracts, is unchecked, as are the density, the permittivity and the bonds.", "properties": {}}, "caveats": ["The barriers rest on the dipoles of the film's faces, which the potential and the assumed amount of hydrogen set, and the standard errors leave that out. The potential feels no long-range field, and nothing keeps a film unpolarised. So a stack's barriers are for the film's middle, between faces whose own can differ by 2 eV. An insulator that is grown on a sheet may meet it quite differently, and its screening of the sheet's gap isn't included.", "A stack has a gap if r²SCAN gives it over 0.3 eV at its one k-point. The others are averaged in, and the mean is unsound if they are the majority.", "By our own rule, a cell is partly crystallised if its cations' strongest Bragg peak is over half a perfect crystal's. Glassy ones have 0.15 to 0.4 of it, and some lie between.", "The hybrid's gaps of these glasses can miss those of real films by about 2 eV either way. Silica's is 9.9 eV against a measured 8.9 (Afanas'ev and Stesmans, 2000).", "The quick quench leaves defects in some films, such as molecules of water, or silicon with under four anions."], "against_photoemission": "This very pair wasn't compared. In the check's Al₂O₃ on monolayer WS₂, the barrier for holes is 0.32 eV above one group's measured value. This design may miss by another amount.", "this_stack": {"electron_barrier_ev": 0.979, "hole_barrier_ev": 2.502, "r2scan_gap_at_one_k_point_ev": 2.144}, "mean_of_all_stacks": {"electron_barrier_ev": 0.71, "hole_barrier_ev": 2.771, "percent_with_a_gap": 100.0}, "partly_crystallised": false, "strongest_bragg_peak_of_the_cations": 0.216, "closest_pair_across_without_hydrogen": {"atoms": "S–O", "angstrom": 2.94}, "hydrogens_on_no_anion": 0, "oxygens_with_two_or_more_hydrogens": 2, "quench_ps": 14.7, "structure_from_learned_potential": {"lattice_angstrom": [[10.97, 0.0, 0.0], [-5.485, 9.5, 0.0], [0.0, 0.0, 23.71]], "sites_fractional": [["W", 0.1855, 0.6989, 0.0567], ["S", 0.8521, 0.3671, 0.9901], ["S", 0.8522, 0.3657, 0.1221], ["W", 0.3516, 0.0316, 0.0572], ["S", 0.0186, 0.6993, 0.9912], ["S", 0.0189, 0.6984, 0.1232], ["W", 0.1853, 0.1988, 0.057], ["S", 0.8529, 0.8645, 0.9912], ["S", 0.8517, 0.8667, 0.1227], ["W", 0.3503, 0.5311, 0.0567], ["S", 0.0198, 0.1994, 0.9903], ["S", 0.0183, 0.1998, 0.1223], ["W", 0.5191, 0.8664, 0.0564], ["S", 0.1859, 0.5329, 0.9902], ["S", 0.184, 0.5323, 0.122], ["W", 0.5188, 0.3662, 0.0568], ["S", 0.1857, 0.0319, 0.9915], ["S", 0.1862, 0.0331, 0.1235], ["W", 0.686, 0.699, 0.0573], ["S", 0.3524, 0.3655, 0.9909], ["S", 0.3523, 0.3659, 0.1227], ["W", 0.8535, 0.033, 0.056], ["S", 0.5181, 0.6977, 0.9917], ["S", 0.5182, 0.6996, 0.1221], ["W", 0.6869, 0.2002, 0.0558], ["S", 0.3524, 0.8661, 0.9909], ["S", 0.3538, 0.8659, 0.1225], ["W", 0.8523, 0.5326, 0.0568], ["S", 0.5174, 0.1981, 0.9915], ["S", 0.5205, 0.1997, 0.122], ["W", 0.0195, 0.8657, 0.0576], ["S", 0.6855, 0.5335, 0.9917], ["S", 0.6853, 0.5322, 0.1229], ["W", 0.0188, 0.3661, 0.056], ["S", 0.686, 0.0325, 0.9901], ["S", 0.6874, 0.0342, 0.1207], ["O", 0.497, 0.6182, 0.3798], ["O", 0.0859, 0.5904, 0.6005], ["O", 0.4836, 0.4989, 0.4801], ["O", 0.2733, 0.2425, 0.705], ["O", 0.2132, 0.1017, 0.2862], ["O", 0.1445, 0.6491, 0.3418], ["O", 0.476, 0.2021, 0.359], ["O", 0.6828, 0.9611, 0.6711], ["O", 0.5183, 0.4824, 0.6973], ["O", 0.7384, 0.1118, 0.4322], ["O", 0.9864, 0.7733, 0.5633], ["O", 0.4711, 0.9957, 0.467], ["Ti", 0.3364, 0.4438, 0.6886], ["Ti", 0.9349, 0.6194, 0.6127], ["O", 0.1078, 0.453, 0.4326], ["O", 0.4991, 0.2435, 0.6531], ["O", 0.5861, 0.9203, 0.2294], ["O", 0.5116, 0.2861, 0.7798], ["O", 0.9598, 0.6157, 0.4258], ["O", 0.0109, 0.8163, 0.2863], ["Ti", 0.0152, 0.1733, 0.5197], ["Al", 0.3958, 0.2623, 0.6002], ["Ti", 0.6431, 0.6103, 0.6479], ["Ti", 0.8273, 0.0416, 0.394], ["O", 0.7823, 0.8099, 0.6141], ["Ti", 0.3456, 0.834, 0.5148], ["Ti", 0.0131, 0.3272, 0.7159], ["Al", 0.028, 0.9939, 0.2942], ["Al", 0.351, 0.8957, 0.7214], ["O", 0.4375, 0.39, 0.2907], ["Al", 0.9878, 0.7279, 0.4866], ["O", 0.9773, 0.761, 0.7697], ["O", 0.3648, 0.8167, 0.6585], ["Al", 0.6742, 0.0538, 0.7327], ["O", 0.1523, 0.714, 0.4898], ["Ti", 0.7849, 0.4777, 0.3996], ["O", 0.8109, 0.5028, 0.7837], ["Al", 0.6695, 0.3467, 0.5311], ["O", 0.2209, 0.5143, 0.6545], ["O", 0.6674, 0.7991, 0.8743], ["Al", 0.7565, 0.0055, 0.2593], ["Al", 0.6421, 0.4255, 0.8174], ["O", 0.6916, 0.3728, 0.4578], ["Ti", 0.5542, 0.6987, 0.7914], ["O", 0.0069, 0.4984, 0.7084], ["O", 0.2589, 0.9902, 0.7294], ["O", 0.6829, 0.8457, 0.4199], ["O", 0.8139, 0.7177, 0.4837], ["Ti", 0.4198, 0.1891, 0.72], ["O", 0.2614, 0.8224, 0.255], ["O", 0.6441, 0.5886, 0.8032], ["Al", 0.2623, 0.5838, 0.7884], ["O", 0.0932, 0.5441, 0.8232], ["O", 0.5216, 0.9042, 0.5584], ["O", 0.5159, 0.6814, 0.6264], ["O", 0.4157, 0.6217, 0.7379], ["O", 0.9611, 0.2321, 0.3467], ["O", 0.0556, 0.4682, 0.2594], ["Al", 0.1291, 0.0, 0.4137], ["O", 0.65, 0.3872, 0.8867], ["Al", 0.1564, 0.8028, 0.3138], ["O", 0.7142, 0.969, 0.3313], ["Al", 0.5241, 0.8463, 0.6281], ["Al", 0.7921, 0.6497, 0.7506], ["Ti", 0.4081, 0.0423, 0.4001], ["Ti", 0.6562, 0.0526, 0.5058], ["O", 0.6022, 0.5241, 0.5829], ["O", 0.8076, 0.6066, 0.6749], ["O", 0.0444, 0.3302, 0.5513], ["Ti", 0.0062, 0.5916, 0.7742], ["O", 0.6937, 0.2008, 0.5429], ["Ti", 0.1544, 0.6259, 0.4214], ["O", 0.8147, 0.4852, 0.5672], ["O", 0.7874, 0.1869, 0.2475], ["Al", 0.3857, 0.4518, 0.3499], ["O", 0.7023, 0.5808, 0.389], ["O", 0.3036, 0.1143, 0.4409], ["O", 0.4787, 0.1123, 0.2518], ["Ti", 0.401, 0.2065, 0.2903], ["Al", 0.079, 0.8756, 0.7149], ["O", 0.0047, 0.0186, 0.5637], ["Al", 0.182, 0.6569, 0.6687], ["O", 0.4084, 0.7272, 0.306], ["O", 0.3195, 0.6144, 0.5425], ["Al", 0.8132, 0.905, 0.6775], ["O", 0.8409, 0.1988, 0.7444], ["Ti", 0.9155, 0.3353, 0.2981], ["O", 0.621, 0.7431, 0.5205], ["O", 0.4802, 0.276, 0.5346], ["O", 0.211, 0.9163, 0.3738], ["Al", 0.1191, 0.3219, 0.3925], ["O", 0.2799, 0.9253, 0.5508], ["O", 0.4068, 0.6507, 0.838], ["Ti", 0.6401, 0.6627, 0.4413], ["Al", 0.1674, 0.4913, 0.5807], ["O", 0.9993, 0.9738, 0.6899], ["O", 0.6336, 0.9156, 0.785], ["O", 0.2894, 0.3261, 0.4037], ["Al", 0.129, 0.1374, 0.6574], ["O", 0.4717, 0.9588, 0.3479], ["O", 0.8091, 0.0173, 0.5212], ["O", 0.998, 0.9926, 0.3681], ["O", 0.0315, 0.2242, 0.6614], ["O", 0.2264, 0.4463, 0.3343], ["O", 0.8172, 0.3991, 0.3354], ["O", 0.235, 0.7197, 0.7494], ["O", 0.5132, 0.0504, 0.7314], ["O", 0.2303, 0.0992, 0.6092], ["O", 0.3247, 0.5341, 0.2303], ["O", 0.0134, 0.1701, 0.4418], ["O", 0.2184, 0.2426, 0.5149], ["Al", 0.1374, 0.962, 0.5551], ["O", 0.7284, 0.7647, 0.7254], ["Ti", 0.5026, 0.7933, 0.3722], ["O", 0.1813, 0.4054, 0.7556], ["Ti", 0.3643, 0.2942, 0.4734], ["O", 0.9093, 0.0015, 0.2493], ["Ti", 0.8247, 0.8514, 0.54], ["Al", 0.227, 0.5783, 0.2916], ["O", 0.0718, 0.9165, 0.4785], ["O", 0.3386, 0.3911, 0.6097], ["O", 0.3586, 0.7435, 0.4259], ["O", 0.0904, 0.7593, 0.6686], ["Ti", 0.4756, 0.5862, 0.5513], ["Ti", 0.4496, 0.9306, 0.268], ["H", 0.6975, 0.1822, 0.2404], ["H", 0.358, 0.471, 0.2446], ["H", 0.4083, 0.6165, 0.2163], ["H", 0.9742, 0.7709, 0.2505], ["H", 0.5806, 0.297, 0.9007], ["H", 0.7433, 0.7863, 0.8877], ["H", 0.6569, 0.9478, 0.8234], ["H", 0.5926, 0.7527, 0.9021]]}, "structure_after_r2scan": {"lattice_angstrom": [[10.97, 0.0, 0.0], [-5.485, 9.5, 0.0], [0.0, 0.0, 23.71]], "sites_fractional": [["W", 0.1877, 0.7248, 0.0563], ["S", 0.8546, 0.3924, 0.9896], ["S", 0.854, 0.3916, 0.1223], ["W", 0.3533, 0.0573, 0.057], ["S", 0.0211, 0.7252, 0.9902], ["S", 0.0207, 0.7242, 0.1228], ["W", 0.1872, 0.2243, 0.0563], ["S", 0.8553, 0.8914, 0.9903], ["S", 0.8535, 0.8915, 0.1224], ["W", 0.3523, 0.5567, 0.056], ["S", 0.0213, 0.2253, 0.9898], ["S", 0.0206, 0.2251, 0.1225], ["W", 0.5211, 0.8925, 0.0561], ["S", 0.1868, 0.5582, 0.9896], ["S", 0.1864, 0.558, 0.1221], ["W", 0.521, 0.3922, 0.0558], ["S", 0.1873, 0.0574, 0.9905], ["S", 0.187, 0.0581, 0.1232], ["W", 0.6878, 0.7246, 0.0564], ["S", 0.3535, 0.3907, 0.9896], ["S", 0.3542, 0.3907, 0.122], ["W", 0.8547, 0.0586, 0.0559], ["S", 0.5197, 0.7242, 0.9909], ["S", 0.5198, 0.7241, 0.1218], ["W", 0.6884, 0.2257, 0.0557], ["S", 0.3539, 0.8918, 0.9902], ["S", 0.3551, 0.8913, 0.1227], ["W", 0.8539, 0.5582, 0.0561], ["S", 0.5185, 0.2227, 0.9911], ["S", 0.5217, 0.2261, 0.1222], ["W", 0.0209, 0.8914, 0.0568], ["S", 0.6879, 0.5593, 0.9899], ["S", 0.6874, 0.558, 0.1225], ["W", 0.0205, 0.3917, 0.056], ["S", 0.6878, 0.0585, 0.9894], ["S", 0.6885, 0.0597, 0.1213], ["O", 0.4991, 0.612, 0.3792], ["O", 0.0862, 0.5849, 0.5998], ["O", 0.4831, 0.4913, 0.4799], ["O", 0.2723, 0.2339, 0.7053], ["O", 0.2147, 0.0919, 0.2881], ["O", 0.1439, 0.6423, 0.3415], ["O", 0.4755, 0.1949, 0.3597], ["O", 0.6816, 0.9537, 0.6714], ["O", 0.5167, 0.4741, 0.6964], ["O", 0.7337, 0.1028, 0.4319], ["O", 0.9867, 0.7673, 0.5637], ["O", 0.4695, 0.9863, 0.4684], ["Ti", 0.3346, 0.4353, 0.6885], ["Ti", 0.9341, 0.6121, 0.6128], ["O", 0.1096, 0.4489, 0.4329], ["O", 0.4981, 0.2354, 0.6534], ["O", 0.5862, 0.9123, 0.2295], ["O", 0.5074, 0.2774, 0.7802], ["O", 0.9617, 0.6121, 0.426], ["O", 0.0082, 0.8093, 0.2899], ["Ti", 0.0145, 0.1672, 0.5197], ["Al", 0.3962, 0.2554, 0.6003], ["Ti", 0.6413, 0.6037, 0.6477], ["Ti", 0.8269, 0.0353, 0.3948], ["O", 0.7813, 0.8044, 0.6137], ["Ti", 0.3444, 0.8279, 0.5169], ["Ti", 0.0104, 0.3185, 0.7159], ["Al", 0.0288, 0.9885, 0.2955], ["Al", 0.3492, 0.8872, 0.7216], ["O", 0.4382, 0.3829, 0.2913], ["Al", 0.9885, 0.7224, 0.4868], ["O", 0.9734, 0.7527, 0.7697], ["O", 0.3634, 0.8094, 0.6584], ["Al", 0.6721, 0.0455, 0.7333], ["O", 0.155, 0.7119, 0.4894], ["Ti", 0.7881, 0.4719, 0.4001], ["O", 0.8072, 0.493, 0.7811], ["Al", 0.6695, 0.3384, 0.5305], ["O", 0.2218, 0.5087, 0.6542], ["O", 0.6719, 0.7905, 0.8728], ["Al", 0.7558, 0.9997, 0.2599], ["Al", 0.641, 0.4171, 0.8166], ["O", 0.6932, 0.3631, 0.4575], ["Ti", 0.5516, 0.6898, 0.7917], ["O", 0.0052, 0.4897, 0.7071], ["O", 0.2562, 0.9807, 0.7295], ["O", 0.6858, 0.8392, 0.4198], ["O", 0.8143, 0.7116, 0.4841], ["Ti", 0.4175, 0.1797, 0.7202], ["O", 0.2619, 0.82, 0.2556], ["O", 0.6407, 0.5789, 0.8021], ["Al", 0.26, 0.5748, 0.788], ["O", 0.089, 0.5348, 0.8219], ["O", 0.5231, 0.8973, 0.5592], ["O", 0.5151, 0.6745, 0.6261], ["O", 0.4147, 0.6142, 0.7376], ["O", 0.9591, 0.2265, 0.347], ["O", 0.0555, 0.4615, 0.2595], ["Al", 0.1314, 0.9931, 0.414], ["O", 0.6566, 0.384, 0.8857], ["Al", 0.1563, 0.7967, 0.3141], ["O", 0.7115, 0.9607, 0.3319], ["Al", 0.5233, 0.8392, 0.6288], ["Al", 0.7892, 0.6415, 0.7501], ["Ti", 0.4094, 0.0347, 0.4006], ["Ti", 0.6549, 0.044, 0.5058], ["O", 0.6001, 0.518, 0.5823], ["O", 0.8059, 0.5999, 0.6741], ["O", 0.0436, 0.3238, 0.5516], ["Ti", 0.0032, 0.5831, 0.7731], ["O", 0.6939, 0.1928, 0.5433], ["Ti", 0.1577, 0.6224, 0.421], ["O", 0.8127, 0.4788, 0.5669], ["O", 0.784, 0.1795, 0.2487], ["Al", 0.3855, 0.4445, 0.35], ["O", 0.7024, 0.5718, 0.3897], ["O", 0.3051, 0.1067, 0.4419], ["O", 0.4846, 0.1088, 0.2527], ["Ti", 0.4029, 0.2005, 0.2908], ["Al", 0.0762, 0.8671, 0.7154], ["O", 0.0035, 0.0119, 0.5638], ["Al", 0.1807, 0.649, 0.6687], ["O", 0.4078, 0.7221, 0.3059], ["O", 0.3184, 0.6084, 0.5423], ["Al", 0.8118, 0.8976, 0.6774], ["O", 0.8393, 0.1906, 0.7449], ["Ti", 0.9142, 0.329, 0.2976], ["O", 0.6194, 0.7361, 0.5191], ["O", 0.4803, 0.2691, 0.5346], ["O", 0.2122, 0.9081, 0.3749], ["Al", 0.1179, 0.3165, 0.3924], ["O", 0.2803, 0.9199, 0.5531], ["O", 0.4037, 0.641, 0.8377], ["Ti", 0.639, 0.6547, 0.4412], ["Al", 0.1671, 0.4849, 0.5807], ["O", 0.9978, 0.9656, 0.6896], ["O", 0.6318, 0.9068, 0.7851], ["O", 0.2881, 0.3181, 0.4038], ["Al", 0.1281, 0.1298, 0.658], ["O", 0.474, 0.9549, 0.348], ["O", 0.8092, 0.0094, 0.5198], ["O", 0.0015, 0.9907, 0.3694], ["O", 0.032, 0.2177, 0.6614], ["O", 0.2268, 0.44, 0.3344], ["O", 0.8178, 0.3955, 0.3351], ["O", 0.2336, 0.7104, 0.7487], ["O", 0.511, 0.0415, 0.7317], ["O", 0.2295, 0.0935, 0.6092], ["O", 0.3271, 0.5353, 0.2299], ["O", 0.0103, 0.1669, 0.4422], ["O", 0.2167, 0.234, 0.5146], ["Al", 0.1373, 0.9567, 0.5555], ["O", 0.726, 0.756, 0.7244], ["Ti", 0.5063, 0.7892, 0.3712], ["O", 0.1792, 0.3971, 0.7552], ["Ti", 0.3635, 0.2864, 0.4731], ["O", 0.91, 0.9977, 0.2514], ["Ti", 0.8256, 0.8455, 0.5397], ["Al", 0.2263, 0.5714, 0.2917], ["O", 0.0729, 0.9114, 0.4792], ["O", 0.3377, 0.3831, 0.6097], ["O", 0.3602, 0.7365, 0.4239], ["O", 0.087, 0.7494, 0.6694], ["Ti", 0.4758, 0.5809, 0.5508], ["Ti", 0.4504, 0.9254, 0.2678], ["H", 0.6935, 0.175, 0.242], ["H", 0.3533, 0.4655, 0.2417], ["H", 0.4158, 0.6201, 0.2217], ["H", 0.9524, 0.7506, 0.2591], ["H", 0.5887, 0.2941, 0.9006], ["H", 0.7442, 0.7706, 0.8849], ["H", 0.6614, 0.9393, 0.8232], ["H", 0.6001, 0.7528, 0.9023]]}, "definitions": "The barrier for holes is the channel's valence edge less the insulator's, and that for electrons is the insulator's conduction edge less the channel's. By our own rule, the glass's valence edge passes over one filled level for every 20 anions, which in oxides usually puts it 0.2 to 0.7 eV under the highest, and with nitrogen can put it further. Its conduction edge passes over up to as many empty levels that are spread over fewer than ten atoms.", "run_times": ["r²SCAN and HSE06 on the channel in our DFT code, 2 runs (3 to 12 atoms): 22 to 28 s each on 16 vCPUs (AMD EPYC, Intel Xeon).", "melt, quench and vibrations of the glass with PET-MAD, 6 runs (110 atoms): 818 to 1,363 s each on 4 vCPUs (Intel Xeon).", "r²SCAN relaxation of the glass in our DFT code, 6 runs (110 atoms): 114 to 442 s each on 16 vCPUs (AMD EPYC, Intel Xeon).", "levels of the glass in our DFT code, once with HSE06 and twice with dielectric-dependent PBE0, 6 runs (110 atoms): 258 to 387 s each on 16 vCPUs (AMD EPYC, Intel Xeon).", "melt and quench of the film with PET-MAD, 16 runs (133 atoms): 1,042 to 1,941 s each on 4 vCPUs (Intel Xeon).", "relaxation of the sheet on the film with PET-MAD and D3, 16 runs (169 atoms): 486 to 918 s each on 4 vCPUs (AMD EPYC).", "r²SCAN+rVV10 relaxation of the stack in our DFT code, 16 runs (169 atoms): 56 to 456 s each on 16 vCPUs (AMD EPYC, Intel Xeon)."]}